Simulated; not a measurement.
{"material": "amorphous TiZrO₄ on Ge", "family": "amorphous insulators on silicon, germanium and other cubic channels", "design": {"channel": "Ge", "host": "Ti", "guest": "Zr", "share": 0.5, "nitrogen": 0}, "what": "one cell of amorphous TiZrO₄", "formula": "Ti17Zr17O68", "method": "Quenched from the melt with the learned potential PET-MAD, which also gave the vibrations, and relaxed with its cell in r²SCAN (our DFT code). The gap with vibrations is from one snapshot, so its difference from the gap at rest is noisy. A gap is at Γ. It passes over one filled level for every 20 anions, and up to as many empty ones that are spread over fewer than ten atoms. The optical permittivity is from r²SCAN in VASP.", "check_against_measurements": {"summary": "This method failed its check, against internal photoemission from one group on 12 channels and photoemission from seven groups on silicon. Between channels, a change in the insulator's conduction edge over the channel's valence edge was 0.68 eV off (root mean square), where 0.5 was allowed and predicting no change gives 0.70. A change of insulator was 0.69 eV off for electrons, against 0.64, and 0.87 for holes, against 0.92. Without silica, both were about twice as far off as predicting no change. Against internal photoemission, the conduction edges of insulators other than silica lay 0.5 eV too low on silicon, on average, and 0.5 eV too high on germanium. Barriers for holes were 0.7 eV too high on average, and Al₂O₃'s and HfO₂'s on silicon 0.9 to 2.3 eV too high. Nine of the alloy channels weren't compared, SiGe among them. The channel's gap, which the barrier for electrons subtracts, is unchecked, as are the density, the permittivity and the bonds.", "properties": {}}, "caveats": ["By our own rule, a cell is partly crystallised if its cations' strongest Bragg peak is over half a perfect crystal's. Glassy ones have 0.15 to 0.4 of it, and some lie between.", "The hybrid's gaps of these glasses can miss those of real films by about 2 eV either way. Silica's is 9.9 eV against a measured 8.9 (Afanas'ev and Stesmans, 2000)."], "quench_ps": 13.8, "partly_crystallised": false, "density_g_cm3": 4.255, "optical_permittivity_zz": 4.54, "gap_ev": {"r2scan": 3.559, "hse06": 4.616, "dielectric_dependent_pbe0": 5.097, "dielectric_dependent_pbe0_with_vibrations": 4.943}, "cations": {"Ti": {"anions_around": 5.294, "median_bond_angstrom": 1.917}, "Zr": {"anions_around": 6.353, "median_bond_angstrom": 2.122}}, "largest_force_left_ev_angstrom": 0.075, "structure_from_learned_potential": {"lattice_angstrom": [[11.179, 0.0, 0.0], [0.0, 11.179, 0.0], [0.0, 0.0, 11.179]], "sites_fractional": [["Ti", 0.713, 0.8611, 0.6205], ["Ti", 0.8228, 0.4779, 0.3061], ["O", 0.1656, 0.4506, 0.3068], ["O", 0.5557, 0.3767, 0.003], ["Zr", 0.9462, 0.3272, 0.6791], ["O", 0.7566, 0.0194, 0.6865], ["O", 0.1788, 0.838, 0.0137], ["Zr", 0.808, 0.1685, 0.2686], ["O", 0.4203, 0.6533, 0.9759], ["O", 0.3262, 0.8435, 0.8346], ["Ti", 0.2096, 0.3619, 0.8656], ["O", 0.7923, 0.9832, 0.2167], ["O", 0.8018, 0.3686, 0.004], ["Zr", 0.5798, 0.6172, 0.6473], ["Zr", 0.9153, 0.0431, 0.8038], ["Ti", 0.5302, 0.1559, 0.271], ["O", 0.2588, 0.2417, 0.7722], ["O", 0.6407, 0.7418, 0.5097], ["O", 0.7091, 0.5077, 0.5808], ["O", 0.392, 0.4412, 0.3671], ["Ti", 0.2616, 0.3156, 0.341], ["O", 0.2094, 0.853, 0.6119], ["O", 0.4276, 0.8496, 0.096], ["O", 0.506, 0.0011, 0.2944], ["O", 0.2373, 0.67, 0.1879], ["O", 0.8564, 0.0736, 0.4165], ["O", 0.2392, 0.0764, 0.0449], ["O", 0.2615, 0.0821, 0.4718], ["Ti", 0.1027, 0.5738, 0.6896], ["O", 0.4871, 0.0462, 0.9168], ["Zr", 0.0706, 0.5913, 0.2612], ["Zr", 0.5465, 0.0632, 0.752], ["O", 0.0197, 0.7069, 0.1095], ["Zr", 0.8549, 0.6383, 0.5603], ["Zr", 0.5393, 0.8553, 0.3945], ["O", 0.4872, 0.7178, 0.2879], ["O", 0.7805, 0.0709, 0.9477], ["O", 0.1493, 0.6752, 0.8194], ["O", 0.3957, 0.238, 0.266], ["Zr", 0.1098, 0.1753, 0.1053], ["Zr", 0.0211, 0.7853, 0.9264], ["O", 0.7442, 0.7136, 0.6993], ["O", 0.4882, 0.4303, 0.6469], ["O", 0.0164, 0.9474, 0.1957], ["Zr", 0.2321, 0.9213, 0.4289], ["O", 0.3085, 0.4925, 0.8548], ["O", 0.0305, 0.7005, 0.6055], ["O", 0.6127, 0.5502, 0.8357], ["O", 0.8664, 0.3286, 0.3199], ["O", 0.6524, 0.1887, 0.3818], ["Ti", 0.3906, 0.7001, 0.1436], ["O", 0.0674, 0.0335, 0.6843], ["Ti", 0.8427, 0.6893, 0.1135], ["Zr", 0.6489, 0.3376, 0.6676], ["O", 0.8182, 0.7515, 0.2581], ["O", 0.4712, 0.5923, 0.4927], ["Zr", 0.3467, 0.954, 0.9817], ["O", 0.9542, 0.8569, 0.7665], ["O", 0.7018, 0.5975, 0.05], ["Ti", 0.3221, 0.6564, 0.842], ["O", 0.9474, 0.5097, 0.6436], ["O", 0.4724, 0.5461, 0.1593], ["O", 0.6611, 0.4991, 0.3215], ["O", 0.6596, 0.9613, 0.4866], ["O", 0.0715, 0.76, 0.3297], ["O", 0.2588, 0.9067, 0.255], ["O", 0.5557, 0.8829, 0.6989], ["Ti", 0.5486, 0.5329, 0.0033], ["Zr", 0.9108, 0.8963, 0.3428], ["Ti", 0.0419, 0.8743, 0.6173], ["O", 0.0642, 0.256, 0.5721], ["O", 0.399, 0.858, 0.4965], ["O", 0.9578, 0.2105, 0.8114], ["O", 0.923, 0.157, 0.1243], ["O", 0.0011, 0.9866, 0.9551], ["O", 0.6195, 0.2276, 0.815], ["O", 0.7975, 0.2549, 0.5842], ["O", 0.6503, 0.1842, 0.1538], ["O", 0.1524, 0.318, 0.0116], ["O", 0.8637, 0.8302, 0.5266], ["Ti", 0.3715, 0.8671, 0.6768], ["Ti", 0.7226, 0.1166, 0.5214], ["Ti", 0.3652, 0.4608, 0.5394], ["Zr", 0.7892, 0.5147, 0.898], ["O", 0.789, 0.389, 0.7709], ["O", 0.9083, 0.5309, 0.1768], ["O", 0.8481, 0.8302, 0.0228], ["O", 0.0836, 0.4259, 0.7829], ["O", 0.5807, 0.1748, 0.6008], ["O", 0.2301, 0.5372, 0.5989], ["Ti", 0.8702, 0.995, 0.0675], ["Ti", 0.5091, 0.5504, 0.3291], ["O", 0.2866, 0.3119, 0.5086], ["O", 0.3756, 0.0306, 0.6896], ["Ti", 0.139, 0.8331, 0.1762], ["O", 0.4108, 0.682, 0.7086], ["Zr", 0.6864, 0.2441, 0.9833], ["Zr", 0.1994, 0.1593, 0.6214], ["O", 0.0517, 0.9415, 0.4637], ["O", 0.1546, 0.2146, 0.2681], ["O", 0.9172, 0.6313, 0.9175], ["O", 0.9219, 0.567, 0.4026]]}, "structure_after_r2scan": {"lattice_angstrom": [[10.57, 0.012, 0.136], [0.012, 11.864, -0.107], [0.136, -0.107, 10.747]], "sites_fractional": [["Ti", 0.7029, 0.8431, 0.5926], ["Ti", 0.7909, 0.489, 0.3664], ["O", 0.1338, 0.4378, 0.2636], ["O", 0.6237, 0.4233, 0.0021], ["Zr", 0.9356, 0.3333, 0.7132], ["O", 0.7945, 0.0201, 0.6716], ["O", 0.1589, 0.8276, 0.0107], ["Zr", 0.8193, 0.1904, 0.2785], ["O", 0.3992, 0.6785, 0.978], ["O", 0.3334, 0.8703, 0.8402], ["Ti", 0.2361, 0.3474, 0.8681], ["O", 0.7878, 0.0097, 0.2104], ["O", 0.8653, 0.413, 0.9999], ["Zr", 0.5778, 0.607, 0.6391], ["Zr", 0.9536, 0.0586, 0.7827], ["Ti", 0.5285, 0.1654, 0.2631], ["O", 0.302, 0.263, 0.7438], ["O", 0.6117, 0.7524, 0.4977], ["O", 0.7322, 0.5335, 0.5348], ["O", 0.3539, 0.4385, 0.3659], ["Ti", 0.228, 0.3129, 0.3248], ["O", 0.2378, 0.844, 0.5823], ["O", 0.4769, 0.8287, 0.136], ["O", 0.501, 0.0172, 0.2629], ["O", 0.1978, 0.6756, 0.2007], ["O", 0.8818, 0.0911, 0.42], ["O", 0.2714, 0.0626, 0.078], ["O", 0.2543, 0.0953, 0.445], ["Ti", 0.1057, 0.5523, 0.715], ["O", 0.5077, 0.0113, 0.9472], ["Zr", 0.0392, 0.5772, 0.2394], ["Zr", 0.6243, 0.0494, 0.8122], ["O", 0.9768, 0.6423, 0.0583], ["Zr", 0.8846, 0.6372, 0.5889], ["Zr", 0.5587, 0.8585, 0.3257], ["O", 0.4496, 0.7055, 0.3162], ["O", 0.7783, 0.0253, 0.9203], ["O", 0.1667, 0.6587, 0.839], ["O", 0.381, 0.2425, 0.2639], ["Zr", 0.1099, 0.1425, 0.0958], ["Zr", 0.0072, 0.749, 0.9076], ["O", 0.7295, 0.7116, 0.6891], ["O", 0.5034, 0.4041, 0.6295], ["O", 0.0232, 0.976, 0.192], ["Zr", 0.2567, 0.9379, 0.4123], ["O", 0.3623, 0.4414, 0.9218], ["O", 0.0669, 0.6893, 0.6206], ["O", 0.5824, 0.5634, 0.8273], ["O", 0.8482, 0.3493, 0.3375], ["O", 0.6483, 0.1755, 0.3916], ["Ti", 0.3715, 0.7013, 0.1623], ["O", 0.0975, 0.0071, 0.6582], ["Ti", 0.8167, 0.7084, 0.1424], ["Zr", 0.6307, 0.3007, 0.6988], ["O", 0.7337, 0.7987, 0.2661], ["O", 0.4517, 0.5692, 0.5037], ["Zr", 0.368, 0.9334, 0.0256], ["O", 0.9758, 0.8643, 0.7719], ["O", 0.7079, 0.6588, 0.0292], ["Ti", 0.3299, 0.7193, 0.8352], ["O", 0.98, 0.4807, 0.6214], ["O", 0.4409, 0.5546, 0.1522], ["O", 0.6234, 0.4771, 0.3199], ["O", 0.6999, 0.9504, 0.4514], ["O", 0.9718, 0.7669, 0.2603], ["O", 0.2635, 0.8798, 0.2327], ["O", 0.5743, 0.9092, 0.7002], ["Ti", 0.4946, 0.5183, 0.9771], ["Zr", 0.8829, 0.9137, 0.3504], ["Ti", 0.0614, 0.8558, 0.6056], ["O", 0.0455, 0.2002, 0.6802], ["O", 0.4353, 0.9048, 0.4751], ["O", 0.8793, 0.2179, 0.8473], ["O", 0.8987, 0.1803, 0.1021], ["O", 0.0216, 0.0394, 0.9556], ["O", 0.6226, 0.2215, 0.8642], ["O", 0.7935, 0.2531, 0.5976], ["O", 0.6602, 0.2171, 0.156], ["O", 0.1716, 0.2663, 0.9903], ["O", 0.878, 0.8122, 0.5288], ["Ti", 0.3983, 0.8959, 0.6531], ["Ti", 0.7365, 0.1064, 0.5329], ["Ti", 0.357, 0.4318, 0.5442], ["Zr", 0.7768, 0.5335, 0.9146], ["O", 0.7635, 0.4084, 0.7717], ["O", 0.8337, 0.5661, 0.219], ["O", 0.8833, 0.8389, 0.035], ["O", 0.0884, 0.417, 0.813], ["O", 0.5911, 0.14, 0.6402], ["O", 0.2583, 0.5118, 0.6536], ["Ti", 0.8732, 0.9952, 0.0593], ["Ti", 0.4752, 0.5433, 0.33], ["O", 0.2393, 0.3094, 0.5032], ["O", 0.353, 0.0363, 0.6793], ["Ti", 0.109, 0.8352, 0.172], ["O", 0.429, 0.7149, 0.6971], ["Zr", 0.76, 0.2764, 0.994], ["Zr", 0.2222, 0.1522, 0.619], ["O", 0.0656, 0.9066, 0.4348], ["O", 0.1111, 0.2139, 0.2658], ["O", 0.9185, 0.6171, 0.8072], ["O", 0.943, 0.5796, 0.412]]}, "run_times": ["r²SCAN and HSE06 on the channel's crystal in our DFT code (8 atoms): 44 s on 16 vCPUs (Intel Xeon).", "melt, quench and vibrations of the glass with PET-MAD, 6 runs (102 atoms): 2,194 to 2,391 s each on 4 vCPUs (AMD EPYC).", "r²SCAN relaxation of the glass in our DFT code, 6 runs (102 atoms): 197 to 499 s each on 16 vCPUs (AMD EPYC, Intel Xeon).", "levels of the glass in our DFT code, once with HSE06 and twice with dielectric-dependent PBE0, 6 runs (102 atoms): 235 to 351 s each on 16 vCPUs (AMD EPYC, Intel Xeon).", "melt and quench of the insulator on the channel with PET-MAD, 10 runs (230 atoms): 621 to 3,960 s each on 16 vCPUs (AMD EPYC, Intel Xeon).", "r²SCAN relaxation of the stack in our DFT code, 10 runs (230 atoms): 264 to 500 s each on 16 vCPUs (AMD EPYC, Intel Xeon)."]}